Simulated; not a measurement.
{"formula": "NbMn2Pt9", "space_group": "P4/mmm", "property": "magnetocrystalline anisotropy and orbital moments", "method": {"name": "r²SCAN with spin–orbit coupling, in the projected form, by second variation, summed by tetrahedra", "program": "dft", "known_error": "On 20 ferromagnetic metals in our tests, given their measured structures and orders, it had the measured easy direction for 16 and the anisotropy constant within a factor of two for 10, but another order can reverse its sign. r²SCAN has no unique form for spins that can tilt. On 60 random magnets with small cells, in the DFT code but with smearing, older PAW data and coarser k-meshes, the spin–orbit part in its multicollinear form, which we trust less, differed from the projected form's by a median of 21%, and had the other sign for 6. In the projected form, second variation came within 10% of self-consistent runs for 56 of the 58 of those that had both."}, "notes": ["With so heavy an element, second variation can be a third off a self-consistent result.", "The anisotropy is for 0 K, and includes the dipolar energy. We haven't tested the orbital moments against measurements.", "An element's sites are numbered as they come in the structure.", "The remaining notes are on the crystal's structure and ground state.", "r²SCAN can give a metal moments that are too large, or that the real one lacks, and can choose the wrong order."], "caution": "The crystal's structure or ground state is in some doubt; see the notes after the results.", "values": {"anisotropy_constant_MJ_per_m3": -1.95, "anisotropy_energy_meV_per_magnetic_atom": -1.1, "easy_plane_at_right_angles_to": "c", "direction_is_clear_of_the_k_point_error": true, "field_that_turns_it_out_of_the_plane_T": 7.7, "spin_magnetisation_T": 0.64, "orbital_moments_μB": {"spins along c": {"Nb": 0.001, "Mn": 0.024, "Pt1": 0.012, "Pt2": 0.025, "Pt3": 0.028, "Pt4": 0.019}, "spins along a": {"Nb": 0.004, "Mn": 0.025, "Pt1": 0.012, "Pt2": 0.03, "Pt3": 0.022, "Pt4": 0.017}}}, "structure": {"cell": {"a": 3.936, "c": 11.796}, "sites": [["Nb", "1a", 0, 0, 0], ["Mn", "2g", 0, 0, 0.3384], ["Pt", "1c", 0.5, 0.5, 0], ["Pt", "2e", 0, 0.5, 0.5], ["Pt", "2h", 0.5, 0.5, 0.333], ["Pt", "4i", 0, 0.5, 0.1654]], "relaxed_in": "r²SCAN", "starting_structure": "a calculated one from the Alexandria database"}, "ground_state": {"method": "r²SCAN", "program": "dft", "energy_above_hull_meV_per_atom": 7, "magnetic_order": "ferromagnetic", "kind_of_order_is_decided_in_this_method": false}, "notes_on_the_results": {"notes": ["Spin–orbit coupling is added to the collinear state by second variation. In r²SCAN the spin moments within atomic spheres are Mn 4.17, Pt1 0.07, Pt2 0.27, Pt3 0.23, Pt4 0.14 μB.", "The spins lie in the plane at right angles to c. Along c they cost 1.11 meV per magnetic atom more, so K = −1.95 MJ/m³, to within about 0.09 from the k-points and how they are summed.", "In meV per magnetic atom, the energy along a less that along c is made of −0.97 from spin–orbit coupling in second variation with smearing, −0.10 from removing the smearing and −0.04 from the dipolar fields between the atoms (without a sample's shape). Half the change in each element's spin–orbit energy is Nb −0.04, Mn +0.10, Pt −0.87. That splits what two elements cause together equally between them, and would add up to the first part if second order were exact.", "Orbital moments are means over a site's atoms, projected on orthogonalised (Löwdin) atomic orbitals, in second variation, and positive where parallel to the atom's spin.", "As a magnet it has no easy axis, and so no magnetic hardness.", "The dipolar part is summed over the spin density of the run without spin–orbit coupling. It leaves out each atom's field on itself, taking an atom to be all the points that lie nearest to it.", "In its projected form, r²SCAN sees the spin density only along the direction that is being tested, so a tilt of the spins away from that direction has no exchange field.", "The finest k-mesh has 5,400 points. The directions' energies are summed on it by tetrahedra, which have no smearing but converge more slowly with the k-mesh. The density, the spin and orbital moments and the elements' shares have a Gaussian smearing of 0.1 eV. The PAW data and the cutoff, of 627 eV, are the defaults of the DFT code.", "The remaining notes are on the crystal's structure and ground state.", "The magnetic order is undecided, since the lowest states are too close to rank with confidence."]}, "run_times": {"this_property": ["r²SCAN single point (12 atoms, 200 k-points, spin-polarised): 46 s on 4 vCPUs (Intel Xeon).", "NumPy and SciPy, dipolar sum over the spin density: 12 s on 4 vCPUs (Intel Xeon).", "r²SCAN single point with force-theorem magnetic anisotropy, continued from the converged state, 2 runs (12 atoms, 200 k-points, spin-polarised): 6.9 min (1,600-point k-mesh for the non-self-consistent bands) and 12 min (5,400-point k-mesh for the non-self-consistent bands) on 4 vCPUs (Intel Xeon).", "Together these used 81 vCPU-minutes."]}}